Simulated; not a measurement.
{"formula": "Nb2OF8", "space_group": "P2/c", "property": "relaxed structure and formation energy", "method": {"name": "r²SCAN+rVV10", "program": "dft", "known_error": "On crystals of molecules or chains in our tests, it missed measured formation enthalpies by 0.07 eV per atom and volumes by 3% on average; but in 131 F-rich crystals, r²SCAN+rVV10, mostly without a U, made every volume smaller than the measured one, by 6% on average. Its competing phases and elements may have used any of our builds. Put on one zero, their energies agreed within 0.13 meV per atom in nine of ten, but about one magnetic run in fifty ended in another state."}, "notes": ["DFT took every step of the relaxation. No distortion of lower symmetry was looked for, except any that an order of spins or orbitals brings, so the crystal may be unstable against one.", "The hull is built from a list of measured and predicted phases of these elements, in the same method. Most of those were relaxed by a learned potential and then loosely by DFT, which in a few left the potential's cell as it was.", "In our tests the cohesive energies of 22 transition metals missed by 0.4 eV per atom on average, and a compound carries its elements' errors in proportion.", "A label such as Nb1 counts that element's sites, in the structure's order.", "The formation energy is relative to bcc Nb, O₂ molecules and F₂ molecules.", "Our list of phases has no other structure of this formula, so none was compared.", "In a wide-gap oxide of Ti, V, Nb, Ta, Mo or W, the gap in r²SCAN+rVV10 is typically 0 to 15% below the measured edge of absorption, by our tests."], "caution": "Some of these results are doubtful; see the notes after them.", "values": {"formation_energy_eV_per_atom": -3.286, "energy_above_hull_meV_per_atom": 42, "cohesive_energy_eV_per_atom": 5.42, "band_gap_eV": 5.13, "gap_is_direct": true, "least_direct_gap_eV": 5.13, "density_g_per_cm3": 3.77, "volume_Å3_per_atom": 14.17, "magnetic_order": "none", "dimensions_of_bonding": 1, "is_polar": false, "nearest_neighbours_Å": {"Nb–O": 1.77, "Nb–F": 1.83}, "neighbours": {"Nb1": "1 O at 1.77 Å and 5 F at 1.84 to 2.23 Å [NbOF₅ octahedron, uneven bonds, angles 67 to 104°]", "Nb2": "5 F at 1.83 to 2.09 Å and 1 O at 2.08 Å [NbF₅O octahedron, uneven bonds, angles 80 to 102°]", "O": "2 Nb at 1.77 and 2.08 Å (171° apart)", "F1 and F5": "2 Nb at 2.00 to 2.23 Å (97 to 98° apart)", "F2": "2 Nb at 2.09 Å (134° apart)", "F3, F4, F6, F7, F8 and F9": "1 Nb at 1.83 to 1.87 Å"}, "shortest_distances_of_other_pairs_Å": {"Nb–Nb": 3.17}, "lowest_mixture_of_other_formulas": [{"formula": "NbF5", "space_group": "C2/m", "share_of_atoms": 0.545, "formation_energy_eV_per_atom": -3.36, "structure_is_from": "the Materials Project"}, {"formula": "NbOF3", "space_group": "Cmcm", "share_of_atoms": 0.455, "formation_energy_eV_per_atom": -3.289, "structure_is_from": "our own calculations"}], "energy_above_that_mixture_meV_per_atom": 42}, "structure": {"cell": {"a": 8.514, "b": 4.965, "c": 15.336, "beta": 105.94}, "sites": [["Nb", "4g", 0.036, 0.0937, 0.1538], ["Nb", "4g", 0.422, 0.2376, 0.6197], ["O", "4g", 0.2048, 0.06, 0.6277], ["F", "2e", 0, 0.8149, 0.25], ["F", "2f", 0.5, 0.9249, 0.25], ["F", "4g", 0.0197, 0.4261, 0.0987], ["F", "4g", 0.1374, 0.069, 0.9286], ["F", "4g", 0.1485, 0.2335, 0.2775], ["F", "4g", 0.3273, 0.3804, 0.5074], ["F", "4g", 0.3518, 0.5175, 0.682], ["F", "4g", 0.3656, 0.3508, 0.8595], ["F", "4g", 0.4642, 0.105, 0.081]], "relaxed_in": "r²SCAN+rVV10", "before_relaxation": {"source": "a calculated one from the Materials Project", "space_group": "P2/c", "cell": {"a": 9.39, "b": 5.457, "c": 15.696, "beta": 104.36}, "sites": [["Nb", "4g", 0.0361, 0.0664, 0.1553], ["Nb", "4g", 0.4066, 0.1987, 0.6229], ["O", "4g", 0.205, 0.0555, 0.6396], ["F", "2e", 0, 0.8082, 0.25], ["F", "2f", 0.5, 0.9498, 0.25], ["F", "4g", 0.0269, 0.3763, 0.1018], ["F", "4g", 0.1044, 0.1039, 0.9315], ["F", "4g", 0.1349, 0.1975, 0.2796], ["F", "4g", 0.3032, 0.3271, 0.5142], ["F", "4g", 0.3606, 0.4584, 0.6923], ["F", "4g", 0.4052, 0.3047, 0.8821], ["F", "4g", 0.4325, 0.1241, 0.0842]]}}, "notes_on_the_results": {"notes": ["The crystal's relaxation moved far from the starting structure.", "Through its 1 O and 5 F, Nb1 shares a face with 1 Nb, and a corner with 1 Nb (Nb–O–Nb 171°). Through its 1 O and 5 F, Nb2 shares corners with 2 Nb (Nb–O/F–Nb 134 to 171°).", "The strongest bonds, judged by their lengths, form chains, and the shortest contact between those is F–F at 2.73 Å.", "Started from a learned potential's guess instead, DFT ends with 42 of the 44 atoms over 0.15 Å from the places that are given, by up to 0.73 Å for F, in a cell that is strained by up to 12%. That is 62 meV higher for all 44 atoms together, though on another k-mesh.", "No moments survive from a start with parallel spins.", "The band gap is direct, at the zone-boundary point k = (0.5, 0.5, 0). The conduction bands are as low at the zone-boundary point k = (0.5, 0, 0), to within 0.01 eV. Here k is in the reciprocal axes of the conventional cell."]}, "run_times": {"relaxation_and_ground_state": ["The learned potential PET-MAD, first guess at the structure, which DFT may not use (44 atoms): 33 s on 4 vCPUs (AMD EPYC).", "r²SCAN+rVV10 single point, 2 runs (44 atoms, 18 k-points, spin-polarised): 3 s each on one H100 GPU.", "r²SCAN+rVV10 relaxation, 6 runs (44 atoms): from 10 s (12 k-points, 2 steps) to 30 s (18 k-points, 9 steps) on 16 vCPUs (AMD EPYC), summing to 2.2 min.", "r²SCAN+rVV10 single point with band energies (44 atoms, 18 k-points, bands at 54 k-points): 39 s on 16 vCPUs (Intel Xeon).", "r²SCAN+rVV10 single point with band energies (44 atoms, 18 k-points, bands at 60 k-points): 3 s on one H100 GPU.", "r²SCAN+rVV10 single point with band energies (44 atoms, 18 k-points, bands at 11 k-points): 42 s on 4 vCPUs (Intel Xeon Platinum 8488C).", "Together these used 51 vCPU-minutes and 9 s of an H100."]}}